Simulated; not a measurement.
{"formula": "Y2NiCu3", "space_group": "Pmm2", "property": "plasma frequency and Fermi velocity", "method": {"name": "r²SCAN", "program": "The DFT code and BoltzTraP2 26.3.1", "known_error": "In our tests on 28 metals, its plasma frequencies missed the measured ones by 13% in the median and were mostly too high, most of all in the magnets Fe and FeSn, at 1.7 and 2.6 times the measured."}, "notes": ["BoltzTraP2 interpolated the bands from 810 irreducible k-points. The sums over the Fermi surface are at 300 K, without spin–orbit coupling. The plasma frequency is Drude's, unscreened. All electrons are taken to have one mean free path λ, which isn't calculated. Correlations that make electrons heavier are left out."], "structure": {"cell": {"a": 3.627, "b": 4.146, "c": 7.137}, "sites": [["Y", "1a", 0, 0, 0], ["Y", "1b", 0, 0.5, 0.4822], ["Ni", "1c", 0.5, 0, 0.3215], ["Cu", "1c", 0.5, 0, 0.6546], ["Cu", "1d", 0.5, 0.5, 0.1583], ["Cu", "1d", 0.5, 0.5, 0.8232]], "relaxed_in": "r²SCAN", "starting_structure": "a calculated one from the Alexandria database"}, "values": {"plasma_frequency_eV": 4.81, "rms_fermi_velocity_1e5_m_per_s": 4.93, "resistivity_times_mean_free_path_1e-16_ohm_m2": 11.4, "lowest_plasma_frequency_eV": 4.1, "highest_plasma_frequency_eV": 5.24, "resistivity_times_mean_free_path_along_best_axis_1e-16_ohm_m2": 9.74, "resistivity_times_mean_free_path_along_worst_axis_1e-16_ohm_m2": 14.4}, "ground_state": {"method": "r²SCAN", "program": "dft", "energy_above_hull_meV_per_atom": 20, "magnetic_order": "none"}, "notes_on_the_results": {"notes": ["The plasma frequency is 5.24 eV along b, 5.01 along c and 4.10 along a, with a root mean square of 4.81. On their own k-mesh, these sums have 0.65 states per eV and atom at the Fermi level.", "The resistivity times λ is 9.74 × 10⁻¹⁶ Ω m² along b, 11.0 along c and 14.4 along a, with a harmonic mean of 11.4."]}, "run_times": {"this_property": ["r²SCAN single point with band energies (6 atoms, 392 k-points, bands at 132 k-points): 24 s on 4 vCPUs (AMD EPYC).", "r²SCAN single point with band energies, 4 runs (6 atoms, 392 k-points): from 8 s (bands at 320 k-points) to 16 s (bands at 810 k-points) on 16 vCPUs (AMD EPYC), summing to 47 s.", "BoltzTraP2, band interpolation and Boltzmann transport, 3 runs (6 atoms, 7 bands): from 7 s (132 irreducible k-points) to 10 s (810 irreducible k-points) on 4 vCPUs (AMD EPYC), summing to 25 s.", "Together these used 16 vCPU-minutes."]}}